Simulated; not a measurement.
{"formula": "Ba2Pd6SbTe", "space_group": "C2/m", "property": "Bader charges", "method": {"name": "r²SCAN, with Bader's analysis of the density", "program": "our DFT code", "known_error": "In our tests on over 100 crystals, our DFT code's and VASP's mean charges of an element differed by 0.01 e in the median, and by about 0.3 e at most, in perchlorates, where our DFT code's match a calculation with all the electrons."}, "notes": ["Sites are numbered by element in the order of the structure's list, and are given only where an element's atoms differ by 0.05 e or more.", "A Bader charge is not an oxidation state: in a salt it's usually smaller, and in an alloy it also counts how the atoms share the space.", "Our own script averages the atoms' charges, and gives any maximum of the density on a bond between two like atoms of a non-metal or metalloid to those atoms.", "Electrons between the atoms, as in an electride, count as an atom's unless the density has a maximum there.", "The values leave out spin–orbit coupling."], "values": {"mean_charges_e": {"Ba": 1.36, "Pd": -0.43, "Sb": 0.1, "Te": -0.22}, "charges_of_unlike_sites_e": {"Pd1": -0.38, "Pd2": -0.46}, "mean_basin_volumes_Å3": {"Ba": 27.4, "Pd": 22.2, "Sb": 24.9, "Te": 27.5}}, "structure": {"cell": {"a": 12.878, "b": 5.727, "c": 8.758, "beta": 131.87}, "sites": [["Ba", "4i", 0.2487, 0, 0.7108], ["Pd", "4i", 0.2491, 0, 0.1062], ["Pd", "8j", 0.0207, 0.2506, 0.7736], ["Sb", "2a", 0, 0, 0], ["Te", "2d", 0, 0.5, 0.5]], "relaxed_in": "r²SCAN", "starting_structure": "a calculated one from the Alexandria database"}, "ground_state": {"method": "r²SCAN", "program": "our DFT code", "energy_above_hull_meV_per_atom": 106, "magnetic_order": "none"}, "run_times": {"this_property": ["Our DFT code, r²SCAN single point with Bader charges (10 atoms, 360 k-points): 15 s on 16 vCPUs (AMD EPYC)."]}}